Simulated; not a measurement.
{"material": "amorphous Al₀.₆Sc₀.₄O₁.₅ on GaN", "family": "amorphous insulators on GaN and silicon carbide", "design": {"channel": "GaN", "host": "Al", "guest": "Sc", "share": 0.4, "nitrogen": 0}, "what": "one periodic stack of amorphous Al₀.₆Sc₀.₄O₁.₅ and GaN(0001), with two interfaces", "formula": "Al30Ga120Sc20H18N120O84", "method": "Quenched from the melt with the learned potential PET-MAD, and partly relaxed in r²SCAN with the channel's inner planes held. The barriers use this stack's line-up, HSE06 edges for the channel, and dielectric-dependent PBE0 edges for the vibrating glass. The channel is two mirrored halves, whose backs are capped with hydrogen and face each other across a gap.", "check_against_measurements": {"summary": "Barriers for holes were compared with 18 photoemission values from three groups, mostly of simple oxides on GaN. A change of insulator within one group's values was 0.63 eV off, against 1.03 eV for predicting no change, but among the metal oxides alone it was hardly better than predicting no change. Barriers for electrons failed the same check (1.6 eV off, no better than no change), and oxynitrides, the interface's own dipole and the other properties are unchecked.", "properties": {"barrier for holes": {"bar": "missed, with an error in a change of 0.63 eV, where 0.5 was allowed and predicting no change gives 1.03", "least_change_taken_as_resolved": "0.65 eV"}}, "failed": {"barrier for electrons": "an error in a change of 1.63 eV, against a bar of 0.50 and 1.60 for predicting no change"}}, "known_limit": "Against 12 measured cases on GaN and SiC, ten of this method's conduction edges were within about 0.8 eV, as often high as low. MgO's was about 3 eV too low, and that of an oxide of Al and Ti 1.5 eV too high. So a change in the barrier for electrons between insulators was no better than predicting none.", "caveats": ["By our own rule, a cell is partly crystallised if its cations' strongest Bragg peak is over half a perfect crystal's. Glassy ones have 0.15 to 0.4 of it, and some lie between.", "The hybrid's gaps of these glasses can miss those of real films by about 2 eV either way. Silica's is 9.9 eV against a measured 8.9 (Afanas'ev and Stesmans, 2000), and MgO's barriers on GaN are 2.3 eV for holes and 0.1 for electrons, against a measured 1.2 and 2.8 (Supardan and colleagues, 2019)."], "against_photoemission": "This very pair wasn't compared. In the check's Al₂O₃ on GaN, the insulator's conduction edge over the channel's valence edge is 0.13 eV above the median of 3 series of measurements (whose values span 0.8 eV), and the barrier for holes is within 0.1 eV of the median of 2 series of measurements (whose values span 0.8 eV). In the check's Al₀.₆₄Ti₀.₃₆O₁.₆₈ on GaN, the insulator's conduction edge over the channel's valence edge is 1.55 eV above one group's measured value, and the barrier for holes is 0.66 eV above one group's measured value. This design may miss by another amount.", "quench_ps": 13.8, "partly_crystallised": false, "strongest_bragg_peak_of_the_cations": 0.209, "barriers_ev": {"electrons": 2.514, "holes": 0.846}, "r2scan_gap_at_one_k_point_ev": 2.349, "largest_force_left_ev_angstrom": 0.042, "structure_from_learned_potential": {"lattice_angstrom": [[9.567, 5.524, 0.0], [-9.567, 5.524, 0.0], [0.0, 0.0, 46.23]], "sites_fractional": [["Ga", 0.0068, 0.4989, 0.6067], ["Ga", 0.1687, 0.8237, 0.6082], ["Ga", 0.9981, 0.9936, 0.6055], ["Ga", 0.1763, 0.3312, 0.6071], ["Ga", 0.3337, 0.6656, 0.607], ["Ga", 0.3325, 0.1618, 0.6069], ["Ga", 0.504, 0.4968, 0.6082], ["Ga", 0.6661, 0.8332, 0.6039], ["Ga", 0.5015, 0.0015, 0.6049], ["Ga", 0.6675, 0.3273, 0.6077], ["Ga", 0.826, 0.6529, 0.6065], ["Ga", 0.8394, 0.1669, 0.6055], ["N", 0.17, 0.6642, 0.5918], ["N", 0.3297, 0.9943, 0.5933], ["N", 0.1659, 0.1604, 0.593], ["N", 0.3397, 0.5013, 0.5939], ["N", 0.4981, 0.8319, 0.592], ["N", 0.5015, 0.3298, 0.593], ["N", 0.666, 0.6643, 0.5932], ["N", 0.835, 0.998, 0.5915], ["N", 0.6714, 0.1655, 0.5927], ["N", 0.8349, 0.4921, 0.5933], ["N", 0.9988, 0.8238, 0.5944], ["N", 0.0082, 0.332, 0.5929], ["Ga", 0.1672, 0.6667, 0.5504], ["Ga", 0.332, 0.999, 0.5509], ["Ga", 0.1668, 0.1662, 0.5507], ["Ga", 0.3345, 0.5006, 0.5512], ["Ga", 0.4989, 0.8328, 0.5502], ["Ga", 0.5004, 0.3331, 0.551], ["Ga", 0.6662, 0.6656, 0.5506], ["Ga", 0.8338, 0.0003, 0.5499], ["Ga", 0.6676, 0.1672, 0.5505], ["Ga", 0.8336, 0.4984, 0.5509], ["Ga", 0.0002, 0.8316, 0.5513], ["Ga", 0.0015, 0.3336, 0.5508], ["N", 0.0, 0.5, 0.5369], ["N", 0.1667, 0.8333, 0.5369], ["N", 0.0, 0.0, 0.5369], ["N", 0.1667, 0.3333, 0.5369], ["N", 0.3333, 0.6667, 0.5369], ["N", 0.3333, 0.1667, 0.5369], ["N", 0.5, 0.5, 0.5369], ["N", 0.6667, 0.8333, 0.5369], ["N", 0.5, 0.0, 0.5369], ["N", 0.6667, 0.3333, 0.5369], ["N", 0.8333, 0.6667, 0.5369], ["N", 0.8333, 0.1667, 0.5369], ["Ga", 0.0, 0.5, 0.4946], ["Ga", 0.1667, 0.8333, 0.4946], ["Ga", 0.0, 0.0, 0.4946], ["Ga", 0.1667, 0.3333, 0.4946], ["Ga", 0.3333, 0.6667, 0.4946], ["Ga", 0.3333, 0.1667, 0.4946], ["Ga", 0.5, 0.5, 0.4946], ["Ga", 0.6667, 0.8333, 0.4946], ["Ga", 0.5, 0.0, 0.4946], ["Ga", 0.6667, 0.3333, 0.4946], ["Ga", 0.8333, 0.6667, 0.4946], ["Ga", 0.8333, 0.1667, 0.4946], ["N", 0.1667, 0.6667, 0.4807], ["N", 0.3333, 1.0, 0.4807], ["N", 0.1667, 0.1667, 0.4807], ["N", 0.3333, 0.5, 0.4807], ["N", 0.5, 0.8333, 0.4807], ["N", 0.5, 0.3333, 0.4807], ["N", 0.6667, 0.6667, 0.4807], ["N", 0.8333, 1.0, 0.4807], ["N", 0.6667, 0.1667, 0.4807], ["N", 0.8333, 0.5, 0.4807], ["N", 0.0, 0.8333, 0.4807], ["N", 1.0, 0.3333, 0.4807], ["Ga", 0.1667, 0.6667, 0.4384], ["Ga", 0.3333, 1.0, 0.4384], ["Ga", 0.1667, 0.1667, 0.4384], ["Ga", 0.3333, 0.5, 0.4384], ["Ga", 0.5, 0.8333, 0.4384], ["Ga", 0.5, 0.3333, 0.4384], ["Ga", 0.6667, 0.6667, 0.4384], ["Ga", 0.8333, 1.0, 0.4384], ["Ga", 0.6667, 0.1667, 0.4384], ["Ga", 0.8333, 0.5, 0.4384], ["Ga", 0.0, 0.8333, 0.4384], ["Ga", 1.0, 0.3333, 0.4384], ["N", 0.0, 0.5, 0.4245], ["N", 0.1667, 0.8333, 0.4245], ["N", 0.0, 0.0, 0.4245], ["N", 0.1667, 0.3333, 0.4245], ["N", 0.3333, 0.6667, 0.4245], ["N", 0.3333, 0.1667, 0.4245], ["N", 0.5, 0.5, 0.4245], ["N", 0.6667, 0.8333, 0.4245], ["N", 0.5, 0.0, 0.4245], ["N", 0.6667, 0.3333, 0.4245], ["N", 0.8333, 0.6667, 0.4245], ["N", 0.8333, 0.1667, 0.4245], ["Ga", 0.0, 0.5, 0.3822], ["Ga", 0.1667, 0.8333, 0.3822], ["Ga", 0.0, 0.0, 0.3822], ["Ga", 0.1667, 0.3333, 0.3822], ["Ga", 0.3333, 0.6667, 0.3822], ["Ga", 0.3333, 0.1667, 0.3822], ["Ga", 0.5, 0.5, 0.3822], ["Ga", 0.6667, 0.8333, 0.3822], ["Ga", 0.5, 0.0, 0.3822], ["Ga", 0.6667, 0.3333, 0.3822], ["Ga", 0.8333, 0.6667, 0.3822], ["Ga", 0.8333, 0.1667, 0.3822], ["N", 0.1667, 0.6667, 0.3683], ["N", 0.3333, 1.0, 0.3683], ["N", 0.1667, 0.1667, 0.3683], ["N", 0.3333, 0.5, 0.3683], ["N", 0.5, 0.8333, 0.3683], ["N", 0.5, 0.3333, 0.3683], ["N", 0.6667, 0.6667, 0.3683], ["N", 0.8333, 1.0, 0.3683], ["N", 0.6667, 0.1667, 0.3683], ["N", 0.8333, 0.5, 0.3683], ["N", 0.0, 0.8333, 0.3683], ["N", 1.0, 0.3333, 0.3683], ["H", 0.3333, 1.0, 0.3463], ["H", 0.1667, 0.1667, 0.3463], ["H", 0.3333, 0.5, 0.3463], ["H", 0.5, 0.8333, 0.3463], ["H", 0.6667, 0.6667, 0.3463], ["H", 0.6667, 0.1667, 0.3463], ["H", 0.8333, 0.5, 0.3463], ["H", 0.0, 0.8333, 0.3463], ["H", 1.0, 0.3333, 0.3463], ["Ga", 0.9952, 0.4985, 0.0003], ["Ga", 0.1684, 0.8291, 0.0011], ["Ga", 0.0039, 0.9984, 0.9988], ["Ga", 0.1688, 0.3352, 0.0019], ["Ga", 0.3381, 0.6702, 0.9989], ["Ga", 0.3331, 0.1635, 0.9986], ["Ga", 0.5005, 0.5038, 0.0011], ["Ga", 0.6658, 0.8319, 0.9984], ["Ga", 0.5055, 0.0014, 0.9995], ["Ga", 0.6641, 0.3366, 0.9985], ["Ga", 0.8324, 0.6674, 0.9987], ["Ga", 0.8273, 0.1645, 0.0067], ["N", 0.1666, 0.6611, 0.0134], ["N", 0.3371, 0.0, 0.0135], ["N", 0.1675, 0.1664, 0.0133], ["N", 0.3339, 0.5027, 0.0147], ["N", 0.5022, 0.8331, 0.0143], ["N", 0.4958, 0.3326, 0.0132], ["N", 0.6678, 0.6684, 0.0143], ["N", 0.8352, 0.9996, 0.0124], ["N", 0.6664, 0.1734, 0.0149], ["N", 0.8312, 0.5007, 0.0138], ["N", 0.0002, 0.8321, 0.0137], ["N", 0.9975, 0.3312, 0.0141], ["Ga", 0.1674, 0.666, 0.0559], ["Ga", 0.3343, 0.0004, 0.0558], ["Ga", 0.1673, 0.1663, 0.0559], ["Ga", 0.3344, 0.5015, 0.0564], ["Ga", 0.5003, 0.8329, 0.0559], ["Ga", 0.4992, 0.333, 0.0557], ["Ga", 0.6672, 0.667, 0.056], ["Ga", 0.8334, 0.9978, 0.0563], ["Ga", 0.6649, 0.1678, 0.0571], ["Ga", 0.8326, 0.5002, 0.0558], ["Ga", 0.9995, 0.8325, 0.0558], ["Ga", 0.0009, 0.3346, 0.057], ["N", 0.0, 0.5, 0.07], ["N", 0.1667, 0.8333, 0.07], ["N", 0.0, 0.0, 0.07], ["N", 0.1667, 0.3333, 0.07], ["N", 0.3333, 0.6667, 0.07], ["N", 0.3333, 0.1667, 0.07], ["N", 0.5, 0.5, 0.07], ["N", 0.6667, 0.8333, 0.07], ["N", 0.5, 0.0, 0.07], ["N", 0.6667, 0.3333, 0.07], ["N", 0.8333, 0.6667, 0.07], ["N", 0.8333, 0.1667, 0.07], ["Ga", 0.0, 0.5, 0.1124], ["Ga", 0.1667, 0.8333, 0.1124], ["Ga", 0.0, 0.0, 0.1124], ["Ga", 0.1667, 0.3333, 0.1124], ["Ga", 0.3333, 0.6667, 0.1124], ["Ga", 0.3333, 0.1667, 0.1124], ["Ga", 0.5, 0.5, 0.1124], ["Ga", 0.6667, 0.8333, 0.1124], ["Ga", 0.5, 0.0, 0.1124], ["Ga", 0.6667, 0.3333, 0.1124], ["Ga", 0.8333, 0.6667, 0.1124], ["Ga", 0.8333, 0.1667, 0.1124], ["N", 0.1667, 0.6667, 0.1262], ["N", 0.3333, 1.0, 0.1262], ["N", 0.1667, 0.1667, 0.1262], ["N", 0.3333, 0.5, 0.1262], ["N", 0.5, 0.8333, 0.1262], ["N", 0.5, 0.3333, 0.1262], ["N", 0.6667, 0.6667, 0.1262], ["N", 0.8333, 1.0, 0.1262], ["N", 0.6667, 0.1667, 0.1262], ["N", 0.8333, 0.5, 0.1262], ["N", 0.0, 0.8333, 0.1262], ["N", 1.0, 0.3333, 0.1262], ["Ga", 0.1667, 0.6667, 0.1685], ["Ga", 0.3333, 1.0, 0.1685], ["Ga", 0.1667, 0.1667, 0.1685], ["Ga", 0.3333, 0.5, 0.1685], ["Ga", 0.5, 0.8333, 0.1685], ["Ga", 0.5, 0.3333, 0.1685], ["Ga", 0.6667, 0.6667, 0.1685], ["Ga", 0.8333, 1.0, 0.1685], ["Ga", 0.6667, 0.1667, 0.1685], ["Ga", 0.8333, 0.5, 0.1685], ["Ga", 0.0, 0.8333, 0.1685], ["Ga", 1.0, 0.3333, 0.1685], ["N", 0.0, 0.5, 0.1824], ["N", 0.1667, 0.8333, 0.1824], ["N", 0.0, 0.0, 0.1824], ["N", 0.1667, 0.3333, 0.1824], ["N", 0.3333, 0.6667, 0.1824], ["N", 0.3333, 0.1667, 0.1824], ["N", 0.5, 0.5, 0.1824], ["N", 0.6667, 0.8333, 0.1824], ["N", 0.5, 0.0, 0.1824], ["N", 0.6667, 0.3333, 0.1824], ["N", 0.8333, 0.6667, 0.1824], ["N", 0.8333, 0.1667, 0.1824], ["Ga", 0.0, 0.5, 0.2247], ["Ga", 0.1667, 0.8333, 0.2247], ["Ga", 0.0, 0.0, 0.2247], ["Ga", 0.1667, 0.3333, 0.2247], ["Ga", 0.3333, 0.6667, 0.2247], ["Ga", 0.3333, 0.1667, 0.2247], ["Ga", 0.5, 0.5, 0.2247], ["Ga", 0.6667, 0.8333, 0.2247], ["Ga", 0.5, 0.0, 0.2247], ["Ga", 0.6667, 0.3333, 0.2247], ["Ga", 0.8333, 0.6667, 0.2247], ["Ga", 0.8333, 0.1667, 0.2247], ["N", 0.1667, 0.6667, 0.2386], ["N", 0.3333, 1.0, 0.2386], ["N", 0.1667, 0.1667, 0.2386], ["N", 0.3333, 0.5, 0.2386], ["N", 0.5, 0.8333, 0.2386], ["N", 0.5, 0.3333, 0.2386], ["N", 0.6667, 0.6667, 0.2386], ["N", 0.8333, 1.0, 0.2386], ["N", 0.6667, 0.1667, 0.2386], ["N", 0.8333, 0.5, 0.2386], ["N", 0.0, 0.8333, 0.2386], ["N", 1.0, 0.3333, 0.2386], ["H", 0.3333, 1.0, 0.2606], ["H", 0.1667, 0.1667, 0.2606], ["H", 0.3333, 0.5, 0.2606], ["H", 0.5, 0.8333, 0.2606], ["H", 0.6667, 0.6667, 0.2606], ["H", 0.6667, 0.1667, 0.2606], ["H", 0.8333, 0.5, 0.2606], ["H", 0.0, 0.8333, 0.2606], ["H", 1.0, 0.3333, 0.2606], ["O", 0.6374, 0.0247, 0.8057], ["Sc", 0.932, 0.0443, 0.926], ["Sc", 0.07, 0.1164, 0.8006], ["O", 0.6823, 0.8184, 0.9589], ["O", 0.4879, 0.4948, 0.7561], ["O", 0.032, 0.0007, 0.959], ["O", 0.6525, 0.5231, 0.917], ["O", 0.0074, 0.7657, 0.8555], ["O", 0.1616, 0.8226, 0.8032], ["O", 0.8176, 0.8655, 0.7408], ["O", 0.9693, 0.4753, 0.9604], ["O", 0.8717, 0.1646, 0.645], ["Sc", 0.4721, 0.6431, 0.783], ["O", 0.9508, 0.8154, 0.7012], ["Sc", 0.9738, 0.7914, 0.6608], ["O", 0.1313, 0.3251, 0.8182], ["O", 0.6765, 0.7968, 0.7868], ["Al", 0.335, 0.902, 0.8788], ["O", 0.7549, 0.3246, 0.9011], ["Sc", 0.1689, 0.3299, 0.8906], ["Al", 0.1854, 0.2925, 0.7197], ["O", 0.5006, 0.0113, 0.6451], ["O", 0.2057, 0.7181, 0.8759], ["Sc", 0.415, 0.8928, 0.7229], ["O", 0.3334, 0.681, 0.8088], ["Sc", 0.8145, 0.4917, 0.9327], ["O", 0.363, 0.6813, 0.9585], ["Al", 0.302, 0.4134, 0.833], ["Al", 0.1822, 0.6492, 0.6684], ["Al", 0.6629, 0.6597, 0.9415], ["O", 0.0425, 0.1992, 0.6969], ["Sc", 0.4675, 0.3422, 0.7839], ["Al", 0.6171, 0.96, 0.8422], ["O", 0.291, 0.0235, 0.8656], ["O", 0.4374, 0.481, 0.809], ["Al", 0.8261, 0.7758, 0.7746], ["Sc", 0.0689, 0.9497, 0.8781], ["O", 0.2136, 0.3328, 0.6467], ["O", 0.3078, 0.298, 0.8583], ["O", 0.5328, 0.2721, 0.7507], ["O", 0.3409, 0.4133, 0.7008], ["Sc", 0.3852, 0.154, 0.7241], ["O", 0.6671, 0.4026, 0.7989], ["O", 0.1396, 0.78, 0.6482], ["O", 0.1306, 0.4927, 0.6924], ["O", 0.271, 0.1463, 0.7906], ["O", 0.4377, 0.8683, 0.8533], ["O", 0.9017, 0.1055, 0.7776], ["Al", 0.0472, 0.3946, 0.9416], ["O", 0.4487, 0.0558, 0.6976], ["O", 0.3885, 0.6547, 0.7413], ["O", 0.3104, 0.968, 0.7495], ["Al", 0.1764, 0.9798, 0.9454], ["O", 0.1478, 0.3748, 0.7471], ["O", 0.6594, 0.873, 0.6428], ["Sc", 0.5084, 0.5223, 0.8849], ["Al", 0.0114, 0.8309, 0.8203], ["O", 0.1852, 0.5107, 0.919], ["O", 0.9812, 0.598, 0.9062], ["Sc", 0.481, 0.3303, 0.9361], ["O", 0.9539, 0.9541, 0.6449], ["O", 0.8356, 0.4752, 0.8515], ["O", 0.5159, 0.4773, 0.6482], ["Sc", 0.1827, 0.5738, 0.7317], ["O", 0.8426, 0.6973, 0.8091], ["Al", 0.0098, 0.6162, 0.8674], ["O", 0.5526, 0.2434, 0.8455], ["Al", 0.5033, 0.8593, 0.6584], ["O", 0.5774, 0.0129, 0.9642], ["O", 0.6498, 0.3107, 0.6479], ["O", 0.4917, 0.5194, 0.9606], ["O", 0.4869, 0.2993, 0.6874], ["O", 0.3543, 0.4142, 0.9156], ["O", 0.3233, 0.146, 0.9577], ["Al", 0.4588, 0.5556, 0.7233], ["O", 0.623, 0.6829, 0.7102], ["O", 0.3891, 0.8773, 0.9132], ["Sc", 0.5466, 0.8798, 0.9352], ["Al", 0.0142, 0.3755, 0.8347], ["Sc", 0.9816, 0.0038, 0.7169], ["Al", 0.2064, 0.968, 0.7776], ["Al", 0.3654, 0.336, 0.6657], ["O", 0.3265, 0.5374, 0.8607], ["O", 0.2384, 0.7441, 0.7033], ["O", 0.8058, 0.6341, 0.7527], ["O", 0.0185, 0.9169, 0.7802], ["O", 0.6449, 0.3453, 0.9594], ["O", 0.0517, 0.5032, 0.6446], ["Sc", 0.6876, 0.2252, 0.8188], ["Al", 0.7867, 0.6882, 0.7178], ["O", 0.8029, 0.6192, 0.6467], ["O", 0.174, 0.3764, 0.9632], ["O", 0.8864, 0.3214, 0.8086], ["O", 0.0995, 0.5658, 0.8348], ["O", 0.494, 0.2911, 0.8945], ["Sc", 0.9678, 0.3259, 0.7687], ["Al", 0.7158, 0.9741, 0.7773], ["O", 0.989, 0.31, 0.87], ["O", 0.6756, 0.8483, 0.8523], ["O", 0.3464, 0.7062, 0.647], ["O", 0.8795, 0.8804, 0.8996], ["Al", 0.3268, 0.5146, 0.9431], ["Al", 0.3068, 0.6808, 0.8486], ["Al", 0.4888, 0.1562, 0.6647], ["O", 0.0892, 0.5623, 0.7701], ["O", 0.1762, 0.8331, 0.9619], ["Al", 0.7458, 0.5344, 0.8264], ["O", 0.6337, 0.5102, 0.8567], ["O", 0.8069, 0.6509, 0.9595], ["O", 0.5866, 0.7119, 0.9088], ["Al", 0.719, 0.8565, 0.8876], ["O", 0.7407, 0.5203, 0.7017], ["O", 0.1016, 0.1333, 0.901], ["Al", 0.8261, 0.9967, 0.6576], ["Al", 0.6569, 0.4597, 0.6674], ["Sc", 0.0455, 0.3302, 0.6664], ["O", 0.1943, 0.1403, 0.7288], ["Sc", 0.7306, 0.4268, 0.7434], ["Al", 0.1667, 0.6632, 0.8001], ["O", 0.8409, 0.3393, 0.7433], ["O", 0.714, 0.1326, 0.8573], ["O", 0.3437, 0.1687, 0.6467], ["O", 0.8091, 0.9704, 0.694], ["O", 0.5293, 0.8532, 0.6943], ["Al", 0.667, 0.3703, 0.8738], ["Al", 0.8158, 0.2057, 0.8906], ["Al", 0.3952, 0.2018, 0.8634], ["Sc", 0.1812, 0.7211, 0.9237], ["O", 0.0381, 0.9957, 0.8343], ["Al", 0.6678, 0.8654, 0.7171], ["O", 0.6151, 0.9411, 0.7455], ["O", 0.9412, 0.239, 0.9238], ["O", 0.7326, 0.009, 0.9066], ["O", 0.1549, 0.8997, 0.9118]]}, "structure_after_r2scan": {"lattice_angstrom": [[9.567, 5.524, 0.0], [-9.567, 5.524, 0.0], [0.0, 0.0, 46.23]], "sites_fractional": [["Ga", 0.0052, 0.5007, 0.6067], ["Ga", 0.1662, 0.8253, 0.6084], ["Ga", 0.9955, 0.9946, 0.6059], ["Ga", 0.1741, 0.3329, 0.6074], ["Ga", 0.3319, 0.6676, 0.6073], ["Ga", 0.3309, 0.164, 0.6071], ["Ga", 0.5023, 0.4985, 0.6084], ["Ga", 0.6638, 0.8348, 0.6045], ["Ga", 0.4996, 0.0035, 0.6053], ["Ga", 0.6656, 0.3292, 0.6082], ["Ga", 0.8246, 0.6544, 0.607], ["Ga", 0.8378, 0.1686, 0.6056], ["N", 0.1688, 0.6664, 0.5919], ["N", 0.3281, 0.9961, 0.5934], ["N", 0.1638, 0.1617, 0.5933], ["N", 0.338, 0.503, 0.594], ["N", 0.4965, 0.8339, 0.5922], ["N", 0.5001, 0.3316, 0.593], ["N", 0.6648, 0.6663, 0.5934], ["N", 0.8329, 0.9991, 0.5916], ["N", 0.6697, 0.1674, 0.5929], ["N", 0.833, 0.4935, 0.5934], ["N", 0.9969, 0.8255, 0.5945], ["N", 0.0066, 0.3336, 0.5929], ["Ga", 0.1673, 0.6671, 0.5506], ["Ga", 0.3318, 0.9992, 0.5511], ["Ga", 0.1665, 0.1663, 0.5509], ["Ga", 0.3343, 0.5009, 0.5514], ["Ga", 0.4988, 0.8331, 0.5504], ["Ga", 0.5003, 0.3333, 0.5512], ["Ga", 0.6661, 0.666, 0.5509], ["Ga", 0.8336, 0.0003, 0.5501], ["Ga", 0.6673, 0.1675, 0.5507], ["Ga", 0.8332, 0.4985, 0.5511], ["Ga", 0.9999, 0.8318, 0.5515], ["Ga", 0.0015, 0.3338, 0.5509], ["N", 0.0, 0.5, 0.5369], ["N", 0.1667, 0.8333, 0.5369], ["N", 0.0, 0.0, 0.5369], ["N", 0.1667, 0.3333, 0.5369], ["N", 0.3333, 0.6667, 0.5369], ["N", 0.3333, 0.1667, 0.5369], ["N", 0.5, 0.5, 0.5369], ["N", 0.6667, 0.8333, 0.5369], ["N", 0.5, 0.0, 0.5369], ["N", 0.6667, 0.3333, 0.5369], ["N", 0.8333, 0.6667, 0.5369], ["N", 0.8333, 0.1667, 0.5369], ["Ga", 0.0, 0.5, 0.4946], ["Ga", 0.1667, 0.8333, 0.4946], ["Ga", 0.0, 0.0, 0.4946], ["Ga", 0.1667, 0.3333, 0.4946], ["Ga", 0.3333, 0.6667, 0.4946], ["Ga", 0.3333, 0.1667, 0.4946], ["Ga", 0.5, 0.5, 0.4946], ["Ga", 0.6667, 0.8333, 0.4946], ["Ga", 0.5, 0.0, 0.4946], ["Ga", 0.6667, 0.3333, 0.4946], ["Ga", 0.8333, 0.6667, 0.4946], ["Ga", 0.8333, 0.1667, 0.4946], ["N", 0.1667, 0.6667, 0.4807], ["N", 0.3333, 1.0, 0.4807], ["N", 0.1667, 0.1667, 0.4807], ["N", 0.3333, 0.5, 0.4807], ["N", 0.5, 0.8333, 0.4807], ["N", 0.5, 0.3333, 0.4807], ["N", 0.6667, 0.6667, 0.4807], ["N", 0.8333, 1.0, 0.4807], ["N", 0.6667, 0.1667, 0.4807], ["N", 0.8333, 0.5, 0.4807], ["N", 0.0, 0.8333, 0.4807], ["N", 1.0, 0.3333, 0.4807], ["Ga", 0.1667, 0.6667, 0.4384], ["Ga", 0.3333, 1.0, 0.4384], ["Ga", 0.1667, 0.1667, 0.4384], ["Ga", 0.3333, 0.5, 0.4384], ["Ga", 0.5, 0.8333, 0.4384], ["Ga", 0.5, 0.3333, 0.4384], ["Ga", 0.6667, 0.6667, 0.4384], ["Ga", 0.8333, 1.0, 0.4384], ["Ga", 0.6667, 0.1667, 0.4384], ["Ga", 0.8333, 0.5, 0.4384], ["Ga", 0.0, 0.8333, 0.4384], ["Ga", 1.0, 0.3333, 0.4384], ["N", 0.0, 0.5, 0.4245], ["N", 0.1667, 0.8333, 0.4245], ["N", 0.0, 0.0, 0.4245], ["N", 0.1667, 0.3333, 0.4245], ["N", 0.3333, 0.6667, 0.4245], ["N", 0.3333, 0.1667, 0.4245], ["N", 0.5, 0.5, 0.4245], ["N", 0.6667, 0.8333, 0.4245], ["N", 0.5, 0.0, 0.4245], ["N", 0.6667, 0.3333, 0.4245], ["N", 0.8333, 0.6667, 0.4245], ["N", 0.8333, 0.1667, 0.4245], ["Ga", 0.0, 0.5, 0.3822], ["Ga", 0.1667, 0.8333, 0.3822], ["Ga", 0.0, 0.0, 0.3822], ["Ga", 0.1667, 0.3333, 0.3822], ["Ga", 0.3333, 0.6667, 0.3822], ["Ga", 0.3333, 0.1667, 0.3822], ["Ga", 0.5, 0.5, 0.3822], ["Ga", 0.6667, 0.8333, 0.3822], ["Ga", 0.5, 0.0, 0.3822], ["Ga", 0.6667, 0.3333, 0.3822], ["Ga", 0.8333, 0.6667, 0.3822], ["Ga", 0.8333, 0.1667, 0.3822], ["N", 0.1667, 0.6667, 0.3683], ["N", 0.3333, 1.0, 0.3683], ["N", 0.1667, 0.1667, 0.3683], ["N", 0.3333, 0.5, 0.3683], ["N", 0.5, 0.8333, 0.3683], ["N", 0.5, 0.3333, 0.3683], ["N", 0.6667, 0.6667, 0.3683], ["N", 0.8333, 1.0, 0.3683], ["N", 0.6667, 0.1667, 0.3683], ["N", 0.8333, 0.5, 0.3683], ["N", 0.0, 0.8333, 0.3683], ["N", 1.0, 0.3333, 0.3683], ["H", 0.3333, 1.0, 0.3463], ["H", 0.1667, 0.1667, 0.3463], ["H", 0.3333, 0.5, 0.3463], ["H", 0.5, 0.8333, 0.3463], ["H", 0.6667, 0.6667, 0.3463], ["H", 0.6667, 0.1667, 0.3463], ["H", 0.8333, 0.5, 0.3463], ["H", 0.0, 0.8333, 0.3463], ["H", 1.0, 0.3333, 0.3463], ["Ga", 0.9951, 0.5011, 0.0005], ["Ga", 0.168, 0.8315, 0.0008], ["Ga", 0.0044, 0.0005, 0.9986], ["Ga", 0.1683, 0.3371, 0.002], ["Ga", 0.3384, 0.6726, 0.9991], ["Ga", 0.3336, 0.1659, 0.9986], ["Ga", 0.5003, 0.5059, 0.0012], ["Ga", 0.6663, 0.8341, 0.9985], ["Ga", 0.5067, 0.004, 0.9996], ["Ga", 0.6638, 0.3387, 0.9985], ["Ga", 0.8319, 0.6694, 0.9988], ["Ga", 0.8257, 0.1657, 0.0057], ["N", 0.167, 0.664, 0.0135], ["N", 0.3373, 0.0018, 0.0133], ["N", 0.1678, 0.1685, 0.0133], ["N", 0.3339, 0.5047, 0.0148], ["N", 0.5028, 0.8353, 0.0144], ["N", 0.4957, 0.3348, 0.0133], ["N", 0.6677, 0.6702, 0.0144], ["N", 0.836, 0.002, 0.0124], ["N", 0.6664, 0.176, 0.0151], ["N", 0.8311, 0.5029, 0.0138], ["N", 0.0004, 0.8342, 0.0136], ["N", 0.9966, 0.3328, 0.014], ["Ga", 0.1674, 0.6664, 0.0559], ["Ga", 0.3343, 0.0006, 0.0556], ["Ga", 0.1673, 0.1665, 0.0558], ["Ga", 0.3344, 0.5017, 0.0564], ["Ga", 0.5003, 0.8331, 0.0559], ["Ga", 0.4991, 0.3333, 0.0556], ["Ga", 0.6671, 0.6671, 0.056], ["Ga", 0.8336, 0.9984, 0.0561], ["Ga", 0.665, 0.1681, 0.0569], ["Ga", 0.8323, 0.5004, 0.0557], ["Ga", 0.9994, 0.8327, 0.0557], ["Ga", 0.0004, 0.3344, 0.0568], ["N", 0.0, 0.5, 0.07], ["N", 0.1667, 0.8333, 0.07], ["N", 0.0, 0.0, 0.07], ["N", 0.1667, 0.3333, 0.07], ["N", 0.3333, 0.6667, 0.07], ["N", 0.3333, 0.1667, 0.07], ["N", 0.5, 0.5, 0.07], ["N", 0.6667, 0.8333, 0.07], ["N", 0.5, 0.0, 0.07], ["N", 0.6667, 0.3333, 0.07], ["N", 0.8333, 0.6667, 0.07], ["N", 0.8333, 0.1667, 0.07], ["Ga", 0.0, 0.5, 0.1124], ["Ga", 0.1667, 0.8333, 0.1124], ["Ga", 0.0, 0.0, 0.1124], ["Ga", 0.1667, 0.3333, 0.1124], ["Ga", 0.3333, 0.6667, 0.1124], ["Ga", 0.3333, 0.1667, 0.1124], ["Ga", 0.5, 0.5, 0.1124], ["Ga", 0.6667, 0.8333, 0.1124], ["Ga", 0.5, 0.0, 0.1124], ["Ga", 0.6667, 0.3333, 0.1124], ["Ga", 0.8333, 0.6667, 0.1124], ["Ga", 0.8333, 0.1667, 0.1124], ["N", 0.1667, 0.6667, 0.1262], ["N", 0.3333, 1.0, 0.1262], ["N", 0.1667, 0.1667, 0.1262], ["N", 0.3333, 0.5, 0.1262], ["N", 0.5, 0.8333, 0.1262], ["N", 0.5, 0.3333, 0.1262], ["N", 0.6667, 0.6667, 0.1262], ["N", 0.8333, 1.0, 0.1262], ["N", 0.6667, 0.1667, 0.1262], ["N", 0.8333, 0.5, 0.1262], ["N", 0.0, 0.8333, 0.1262], ["N", 1.0, 0.3333, 0.1262], ["Ga", 0.1667, 0.6667, 0.1685], ["Ga", 0.3333, 1.0, 0.1685], ["Ga", 0.1667, 0.1667, 0.1685], ["Ga", 0.3333, 0.5, 0.1685], ["Ga", 0.5, 0.8333, 0.1685], ["Ga", 0.5, 0.3333, 0.1685], ["Ga", 0.6667, 0.6667, 0.1685], ["Ga", 0.8333, 1.0, 0.1685], ["Ga", 0.6667, 0.1667, 0.1685], ["Ga", 0.8333, 0.5, 0.1685], ["Ga", 0.0, 0.8333, 0.1685], ["Ga", 1.0, 0.3333, 0.1685], ["N", 0.0, 0.5, 0.1824], ["N", 0.1667, 0.8333, 0.1824], ["N", 0.0, 0.0, 0.1824], ["N", 0.1667, 0.3333, 0.1824], ["N", 0.3333, 0.6667, 0.1824], ["N", 0.3333, 0.1667, 0.1824], ["N", 0.5, 0.5, 0.1824], ["N", 0.6667, 0.8333, 0.1824], ["N", 0.5, 0.0, 0.1824], ["N", 0.6667, 0.3333, 0.1824], ["N", 0.8333, 0.6667, 0.1824], ["N", 0.8333, 0.1667, 0.1824], ["Ga", 0.0, 0.5, 0.2247], ["Ga", 0.1667, 0.8333, 0.2247], ["Ga", 0.0, 0.0, 0.2247], ["Ga", 0.1667, 0.3333, 0.2247], ["Ga", 0.3333, 0.6667, 0.2247], ["Ga", 0.3333, 0.1667, 0.2247], ["Ga", 0.5, 0.5, 0.2247], ["Ga", 0.6667, 0.8333, 0.2247], ["Ga", 0.5, 0.0, 0.2247], ["Ga", 0.6667, 0.3333, 0.2247], ["Ga", 0.8333, 0.6667, 0.2247], ["Ga", 0.8333, 0.1667, 0.2247], ["N", 0.1667, 0.6667, 0.2386], ["N", 0.3333, 1.0, 0.2386], ["N", 0.1667, 0.1667, 0.2386], ["N", 0.3333, 0.5, 0.2386], ["N", 0.5, 0.8333, 0.2386], ["N", 0.5, 0.3333, 0.2386], ["N", 0.6667, 0.6667, 0.2386], ["N", 0.8333, 1.0, 0.2386], ["N", 0.6667, 0.1667, 0.2386], ["N", 0.8333, 0.5, 0.2386], ["N", 0.0, 0.8333, 0.2386], ["N", 1.0, 0.3333, 0.2386], ["H", 0.3333, 1.0, 0.2606], ["H", 0.1667, 0.1667, 0.2606], ["H", 0.3333, 0.5, 0.2606], ["H", 0.5, 0.8333, 0.2606], ["H", 0.6667, 0.6667, 0.2606], ["H", 0.6667, 0.1667, 0.2606], ["H", 0.8333, 0.5, 0.2606], ["H", 0.0, 0.8333, 0.2606], ["H", 1.0, 0.3333, 0.2606], ["O", 0.6311, 0.0336, 0.8067], ["Sc", 0.9299, 0.0507, 0.9265], ["Sc", 0.0648, 0.126, 0.8017], ["O", 0.683, 0.8226, 0.9591], ["O", 0.4805, 0.5035, 0.7568], ["O", 0.0321, 0.004, 0.9588], ["O", 0.6511, 0.5288, 0.9169], ["O", 0.0065, 0.7758, 0.8562], ["O", 0.1572, 0.8322, 0.8038], ["O", 0.8128, 0.8742, 0.7414], ["O", 0.9712, 0.4831, 0.9606], ["O", 0.8704, 0.1673, 0.6449], ["Sc", 0.4661, 0.6523, 0.7834], ["O", 0.9442, 0.8225, 0.7018], ["Sc", 0.9689, 0.7926, 0.6619], ["O", 0.1281, 0.3359, 0.8194], ["O", 0.6713, 0.8058, 0.7875], ["Al", 0.3254, 0.9123, 0.8812], ["O", 0.751, 0.3327, 0.9015], ["Sc", 0.1691, 0.3374, 0.8906], ["Al", 0.1804, 0.3, 0.7203], ["O", 0.4963, 0.0159, 0.6455], ["O", 0.2021, 0.7254, 0.8772], ["Sc", 0.4079, 0.8989, 0.7235], ["O", 0.33, 0.6924, 0.81], ["Sc", 0.813, 0.4967, 0.933], ["O", 0.3617, 0.6842, 0.9588], ["Al", 0.2994, 0.4259, 0.8337], ["Al", 0.1786, 0.6533, 0.6687], ["Al", 0.6627, 0.6647, 0.9417], ["O", 0.0382, 0.2058, 0.6973], ["Sc", 0.4615, 0.3514, 0.7848], ["Al", 0.6102, 0.9705, 0.8435], ["O", 0.2873, 0.0341, 0.865], ["O", 0.4329, 0.4911, 0.8096], ["Al", 0.8216, 0.7867, 0.7756], ["Sc", 0.0686, 0.9605, 0.8781], ["O", 0.21, 0.337, 0.647], ["O", 0.3055, 0.3095, 0.8589], ["O", 0.5256, 0.2821, 0.7514], ["O", 0.3362, 0.42, 0.7013], ["Sc", 0.3798, 0.1615, 0.7248], ["O", 0.6661, 0.4155, 0.7986], ["O", 0.1352, 0.7831, 0.6483], ["O", 0.1265, 0.4981, 0.6927], ["O", 0.2664, 0.1563, 0.7916], ["O", 0.4321, 0.8816, 0.855], ["O", 0.8958, 0.114, 0.7788], ["Al", 0.0455, 0.3984, 0.9422], ["O", 0.4398, 0.0606, 0.6979], ["O", 0.3815, 0.6632, 0.7416], ["O", 0.306, 0.977, 0.7504], ["Al", 0.1775, 0.985, 0.9451], ["O", 0.141, 0.3818, 0.7473], ["O", 0.6553, 0.8773, 0.6433], ["Sc", 0.5061, 0.5341, 0.885], ["Al", 0.0081, 0.8407, 0.821], ["O", 0.1828, 0.5143, 0.9195], ["O", 0.9802, 0.6053, 0.9068], ["Sc", 0.4798, 0.336, 0.9359], ["O", 0.9474, 0.9538, 0.6453], ["O", 0.8315, 0.4862, 0.8523], ["O", 0.5128, 0.4821, 0.6483], ["Sc", 0.1752, 0.5809, 0.7322], ["O", 0.8388, 0.7086, 0.81], ["Al", 0.0067, 0.6252, 0.868], ["O", 0.5499, 0.2562, 0.8453], ["Al", 0.4995, 0.8648, 0.6591], ["O", 0.5853, 0.0192, 0.9649], ["O", 0.6449, 0.3147, 0.6484], ["O", 0.491, 0.5235, 0.9608], ["O", 0.4828, 0.306, 0.6877], ["O", 0.3542, 0.4218, 0.9157], ["O", 0.3233, 0.1504, 0.9578], ["Al", 0.4528, 0.564, 0.7239], ["O", 0.6174, 0.6916, 0.711], ["O", 0.3876, 0.8801, 0.9144], ["Sc", 0.5478, 0.8854, 0.9352], ["Al", 0.0101, 0.3851, 0.8359], ["Sc", 0.9761, 0.0116, 0.7178], ["Al", 0.2028, 0.9781, 0.7786], ["Al", 0.3615, 0.3425, 0.6662], ["O", 0.3266, 0.5502, 0.8616], ["O", 0.2322, 0.7497, 0.7033], ["O", 0.802, 0.6453, 0.7536], ["O", 0.0146, 0.9277, 0.7813], ["O", 0.6435, 0.3498, 0.9596], ["O", 0.0498, 0.5073, 0.6445], ["Sc", 0.6844, 0.235, 0.8192], ["Al", 0.7807, 0.696, 0.7187], ["O", 0.8004, 0.6215, 0.647], ["O", 0.173, 0.3796, 0.9634], ["O", 0.883, 0.331, 0.8098], ["O", 0.0949, 0.5752, 0.8359], ["O", 0.4902, 0.2963, 0.8946], ["Sc", 0.963, 0.3347, 0.7698], ["Al", 0.7097, 0.9832, 0.7784], ["O", 0.9867, 0.3193, 0.8714], ["O", 0.6675, 0.8566, 0.8529], ["O", 0.3437, 0.7108, 0.6473], ["O", 0.878, 0.8886, 0.8996], ["Al", 0.3252, 0.5183, 0.9435], ["Al", 0.3062, 0.6949, 0.8499], ["Al", 0.4837, 0.1613, 0.6653], ["O", 0.0865, 0.5709, 0.7713], ["O", 0.173, 0.8363, 0.9617], ["Al", 0.7421, 0.5446, 0.8268], ["O", 0.6289, 0.5198, 0.8568], ["O", 0.8052, 0.6548, 0.9597], ["O", 0.5873, 0.7205, 0.9093], ["Al", 0.7177, 0.8651, 0.8877], ["O", 0.7354, 0.5286, 0.7025], ["O", 0.1002, 0.1416, 0.9018], ["Al", 0.8222, 1.0, 0.6582], ["Al", 0.6518, 0.4636, 0.6684], ["Sc", 0.0415, 0.3353, 0.6669], ["O", 0.1885, 0.1476, 0.7294], ["Sc", 0.7244, 0.4364, 0.746], ["Al", 0.1624, 0.6726, 0.8013], ["O", 0.8336, 0.3471, 0.7451], ["O", 0.7122, 0.1433, 0.858], ["O", 0.3409, 0.1746, 0.6468], ["O", 0.8038, 0.9788, 0.6947], ["O", 0.5249, 0.8617, 0.6951], ["Al", 0.664, 0.3803, 0.8743], ["Al", 0.8129, 0.2144, 0.8914], ["Al", 0.3925, 0.2117, 0.8631], ["Sc", 0.1805, 0.7209, 0.9242], ["O", 0.0338, 0.0051, 0.8354], ["Al", 0.663, 0.8745, 0.7181], ["O", 0.61, 0.9497, 0.7464], ["O", 0.9334, 0.2425, 0.9253], ["O", 0.7304, 0.0155, 0.9069], ["O", 0.1663, 0.9124, 0.9109]]}, "definitions": "The barrier for holes is the channel's valence edge less the insulator's, and that for electrons is the insulator's conduction edge less the channel's. By our own rule, the glass's valence edge passes over one filled level for every 20 anions, which in oxides usually puts it 0.2 to 0.7 eV under the highest, and with nitrogen can put it further. Its conduction edge passes over up to as many empty levels that are spread over fewer than ten atoms.", "run_times": ["r²SCAN and HSE06 on the channel's crystal (4 atoms): 11 s on 16 vCPUs (Intel Xeon).", "melt, quench and vibrations of the glass with PET-MAD, 6 runs (120 atoms): 1,468 to 2,858 s each on 4 vCPUs (AMD EPYC, Intel Xeon).", "r²SCAN relaxation of the glass in the DFT code, 6 runs (120 atoms): 139 to 681 s each on 16 vCPUs (AMD EPYC).", "levels of the glass in the DFT code, once with HSE06 and twice with dielectric-dependent PBE0, 6 runs (120 atoms): 236 to 462 s each on 16 vCPUs (AMD EPYC, Intel Xeon).", "melt and quench of the insulator on the channel with PET-MAD, 10 runs (302 atoms): 946 to 1,698 s each on 16 vCPUs (AMD EPYC, Intel Xeon).", "r²SCAN relaxation of the stack in the DFT code, 10 runs (392 atoms): 336 to 787 s each on 16 vCPUs (AMD EPYC, Intel Xeon)."]}